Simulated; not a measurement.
{"formula": "NiFe3Sb2(PO4)6", "space_group": "R3", "property": "Mössbauer parameters", "of": {"nucleus": "121Sb"}, "method": {"name": "r²SCAN", "program": "dft", "known_error": "In our tests its isomer shifts missed 16 measured ones by 0.5 mm/s on average, and its quadrupole couplings missed 83 measured ones of various elements, three of them Sb's, by 10% in the median."}, "notes": ["The parameters are for atoms at rest. Velocities are for the γ ray of 37.13 keV. They are calculated without the U, on the structure and in the magnetic order that r²SCAN+U gave. The coupling is eQVzz, for the ground level's tabulated quadrupole moment Q of −543 mb (Stone, IAEA, INDC(NDS)-0833, 2021). A site's number counts its element's sites in the structure's order.", "The hyperfine field rests on the calculated magnetic order, leaves out its orbital and dipolar parts, and isn't given as a value. At Sb in Pd₂MnSb it was 15% too large (Phys. Rev. C 13, OSTI 7362589).", "The isomer shift is against InSb, from the density at the nucleus by a straight line that is fitted to the measured shifts of 16 sites. In our tests that line put InSb itself at +0.47 mm/s, and not at zero. How well it ranks similar crystals hasn't been tested.", "Spin–orbit coupling is left out, which can move the gradients at and beside Sb. In our tests it moved some heavy elements' by next to nothing, and Bi's in Bi₂Se₃ by over half.", "The gradients are those of the magnetic state, whose order, uneven filling of the orbitals or slight distortion can give a site a gradient or an asymmetry that the structure's symmetry forbids.", "The remaining notes are on the crystal's structure and ground state.", "In our tests on oxides, the gap in r²SCAN with a U missed measured ones by 0.5 eV on average, and was about as often too wide as too narrow.", "r²SCAN+U can choose the wrong magnetic order, or give one to a crystal that really has none."], "structure": {"cell": {"a": 8.621, "c": 21.364}, "sites": [["Ni", "3a", 0, 0, -0.0001], ["Fe", "3a", 0, 0, 0.2042], ["Fe", "3a", 0, 0, 0.5027], ["Fe", "3a", 0, 0, 0.7023], ["Sb", "3a", 0, 0, 0.3588], ["Sb", "3a", 0, 0, 0.8552], ["P", "9b", -0.0005, 0.2917, 0.1019], ["P", "9b", 0.0394, 0.666, 0.2664], ["O", "9b", -0.0019, 0.8019, 0.5408], ["O", "9b", 0.0039, 0.8042, 0.6595], ["O", "9b", 0.0051, 0.207, 0.0416], ["O", "9b", 0.0227, 0.1829, 0.7737], ["O", "9b", 0.0082, 0.8262, 0.2701], ["O", "9b", 0.1351, 0.4705, 0.828], ["O", "9b", 0.1617, 0.4898, 0.1003], ["O", "9b", 0.1758, 0.6931, 0.5941]], "relaxed_in": "r²SCAN+U (U = 2.4 eV on Ni and 2.5 eV on Fe)", "starting_structure": "a calculated one from the Materials Project"}, "values": {"sites": {"Sb1": {"isomer_shift_mm_per_s": -11.48, "quadrupole_coupling_mm_per_s": 3.9, "Vzz_1e21_V_per_m2": -8.89, "asymmetry": 0, "Vzz_axis": "along c", "contact_hyperfine_field_T": null}, "Sb2": {"isomer_shift_mm_per_s": -5.58, "quadrupole_coupling_mm_per_s": 2.23, "Vzz_1e21_V_per_m2": -5.08, "asymmetry": 0, "Vzz_axis": "along c", "contact_hyperfine_field_T": null}}, "mean_isomer_shift_mm_per_s": -8.53}, "ground_state": {"method": "r²SCAN+U", "program": "dft", "energy_above_hull_meV_per_atom": 87, "magnetic_order": "antiferromagnetic"}, "notes_on_the_results": {"notes": ["At Sb1 the calculation gives a contact hyperfine field of size 3.9 T.", "At Sb2 the calculation gives a contact hyperfine field of size 588.1 T.", "By Löwdin's projections, Sb1's valence shell holds 1.93 s and 1.46 p electrons, of which the p orbital along the axis of Vzz holds 0.54 electrons, and the two across it 0.46 each on average; Sb2's valence shell holds 1.64 s and 1.55 p electrons, of which the p orbital along the axis of Vzz holds 0.54 electrons, and the two across it 0.50 each on average. These counts move charge from anions to cations, so they compare only between sites with like neighbours, and to about 0.03 electron. In our tests an imbalance of under 0.2 electron followed the gradient poorly. In a few test crystals an s electron was worth about −19 mm/s of shift, and a p electron +1."]}, "run_times": {"this_property": ["r²SCAN single point, 2 runs (72 atoms, spin-polarised): 17 s (16 k-points) and 41 s (49 k-points) on 16 vCPUs (AMD EPYC).", "r²SCAN single point with electric field gradients (72 atoms, 49 k-points, spin-polarised): 97 s on 16 vCPUs (AMD EPYC).", "r²SCAN single point (72 atoms, 49 k-points, spin-polarised): 2.4 min on 16 vCPUs (AMD EPYC).", "Together these used 79 vCPU-minutes."]}}